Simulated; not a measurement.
{"formula": "Ag3SbSe4", "space_group": "I-42m", "property": "shifts of the vibrations at Γ with pressure", "method": {"name": "harmonic modes at Γ, from force constants by displacements in r²SCAN+rVV10, in cells with 2% less and more volume, with the shape and atoms relaxed", "program": "The DFT code, with our own scripts for the modes and their slopes", "known_error": "In our only test on a metal, Sb, the slope was nearly twice the measured one, while in 14 insulators without moments, half of 62 measured slopes, all under 10 cm⁻¹ per GPa, were met within 0.4."}, "notes": ["A Grüneisen parameter is −d ln ν/d ln V, and a slope is that times the frequency over the bulk modulus, both at zero pressure and 0 K.", "A line whose frequency is imaginary or zero is given no shift.", "Under 50 cm⁻¹ neither a Grüneisen parameter nor a slope counts as a value, since a small error in the forces can change them much.", "In our tests, two codes' Grüneisen parameters differed by up to 0.15 for lines above 170 cm⁻¹, and mostly by up to 0.4 for those from 90 to 150, and none under 90 was compared. For a line near 90 cm⁻¹ that pressure softens fast, they were −5.9 and −4.4.", "In our tests on 20 non-magnetic metals in r²SCAN, 1.5 times the k-points along each axis changed the highest line's Grüneisen parameter by 3% or less in 18, and by 10 and 14% in the other two.", "A negative frequency is an imaginary one.", "The k-points can move a metal's low modes far: in our tests a denser mesh raised one by half in one metal, and made a large imaginary one real in another.", "The values leave out spin–orbit coupling.", "The remaining notes are on the crystal's structure and ground state.", "r²SCAN+rVV10 puts Cu's and Ag's filled d levels too high, so such a compound's gap is typically 0.6 to 1.1 eV too narrow, and can close."], "caution": "Some of these results are doubtful; see the notes after them.", "values": {"highest_mode_slope_cm-1_per_GPa": 4.7, "highest_mode_gruneisen_parameter": 1.07, "least_gruneisen_parameter_of_modes_from_50_cm-1": -0.2, "modes": [{"frequency_cm-1": -17, "symmetry": "E", "allowed_in": "Raman and infrared", "gruneisen_parameter": null, "slope_cm-1_per_GPa": null, "kinetic_energy_and_motion": "Ag 69%, Se 30%"}, {"frequency_cm-1": 25, "symmetry": "B1", "allowed_in": "Raman", "gruneisen_parameter": null, "slope_cm-1_per_GPa": null, "kinetic_energy_and_motion": "Ag 76%, Se 24%"}, {"frequency_cm-1": 49, "symmetry": "E", "allowed_in": "Raman and infrared", "gruneisen_parameter": null, "slope_cm-1_per_GPa": null, "kinetic_energy_and_motion": "Ag 55%, Se 24%, Sb 21%"}, {"frequency_cm-1": 53, "symmetry": "B2", "allowed_in": "Raman and infrared", "gruneisen_parameter": -0.2, "slope_cm-1_per_GPa": -0.2, "kinetic_energy_and_motion": "Ag 63%, Sb 19%, Se 18%"}, {"frequency_cm-1": 104, "symmetry": "E", "allowed_in": "Raman and infrared", "gruneisen_parameter": 2.5, "slope_cm-1_per_GPa": 5.0, "kinetic_energy_and_motion": "Ag 76%; stretches Ag–Se"}, {"frequency_cm-1": 112, "symmetry": "B2", "allowed_in": "Raman and infrared", "gruneisen_parameter": 2.0, "slope_cm-1_per_GPa": 4.3, "kinetic_energy_and_motion": "Ag 71%"}, {"frequency_cm-1": 143, "symmetry": "B2", "allowed_in": "Raman and infrared", "gruneisen_parameter": 2.2, "slope_cm-1_per_GPa": 6.0, "kinetic_energy_and_motion": "Se 74%, Ag 24%; stretches Ag–Se"}, {"frequency_cm-1": 147, "symmetry": "A2", "allowed_in": "neither Raman nor infrared", "gruneisen_parameter": 2.0, "slope_cm-1_per_GPa": 5.7, "kinetic_energy_and_motion": "Se 100%; stretches Ag–Se"}, {"frequency_cm-1": 149, "symmetry": "A1", "allowed_in": "Raman", "gruneisen_parameter": 1.8, "slope_cm-1_per_GPa": 5.1, "kinetic_energy_and_motion": "Se 100%; stretches Ag–Se"}, {"frequency_cm-1": 150, "symmetry": "E", "allowed_in": "Raman and infrared", "gruneisen_parameter": 2.1, "slope_cm-1_per_GPa": 6.2, "kinetic_energy_and_motion": "Se 68%, Ag 28%; stretches Ag–Se"}, {"frequency_cm-1": 156, "symmetry": "E", "allowed_in": "Raman and infrared", "gruneisen_parameter": 2.6, "slope_cm-1_per_GPa": 8.0, "kinetic_energy_and_motion": "Se 70%, Ag 30%; stretches Ag–Se"}, {"frequency_cm-1": 180, "symmetry": "B1", "allowed_in": "Raman", "gruneisen_parameter": 2.04, "slope_cm-1_per_GPa": 7.1, "kinetic_energy_and_motion": "Se 76%, Ag 24%; stretches Ag–Se"}, {"frequency_cm-1": 185, "symmetry": "A1", "allowed_in": "Raman", "gruneisen_parameter": 1.06, "slope_cm-1_per_GPa": 3.8, "kinetic_energy_and_motion": "Se 100%; stretches Sb–Se"}, {"frequency_cm-1": 223, "symmetry": "E", "allowed_in": "Raman and infrared", "gruneisen_parameter": 1.1, "slope_cm-1_per_GPa": 4.8, "kinetic_energy_and_motion": "Se 54%, Sb 46%; stretches Sb–Se"}, {"frequency_cm-1": 229, "symmetry": "B2", "allowed_in": "Raman and infrared", "gruneisen_parameter": 1.07, "slope_cm-1_per_GPa": 4.7, "kinetic_energy_and_motion": "Se 52%, Sb 48%; stretches Sb–Se"}], "bulk_modulus_GPa": 52, "percent_change_of_axes_for_1_percent_of_volume": {"a": 0.33, "c": 0.33}}, "structure": {"cell": {"a": 6.04, "c": 11.898}, "sites": [["Ag", "2a", 0, 0, 0], ["Ag", "4d", 0, 0.5, 0.25], ["Sb", "2b", 0, 0, 0.5], ["Se", "8i", 0.2414, 0.2414, 0.3765]], "relaxed_in": "r²SCAN+rVV10", "starting_structure": "a calculated one from the Alexandria database"}, "ground_state": {"method": "r²SCAN+rVV10", "program": "dft", "energy_above_hull_meV_per_atom": 52, "magnetic_order": "none"}, "notes_on_the_results": {"notes": ["If it's really a metal, free electrons largely hide the infrared lines.", "The lowest frequency is too near zero to tell whether the crystal would distort, since for such a vibration a real one under 20 cm⁻¹ can't be told from an imaginary one.", "Its harmonic spectrum, by frozen waves, has a mode of 17i cm⁻¹ at Γ, so the crystal may distort at 0 K, and all of this is for the undistorted structure."]}, "run_times": {"this_property": ["r²SCAN+rVV10 relaxation in a fixed cell, 5 runs (8 atoms, 432 k-points): from 12 s (2 steps) to 19 s (3 steps) on 16 vCPUs (AMD EPYC), summing to 76 s.", "r²SCAN+rVV10 finite-difference Γ-point phonons with their ground state, 3 runs (8 atoms, 432 k-points): 4.7 to 5.4 min each on 16 vCPUs (AMD EPYC), summing to 15 min.", "Together these used 4.4 vCPU-hours."]}}